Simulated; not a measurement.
{"formula": "Rh5Sn", "space_group": "Cmmm", "property": "Mössbauer parameters", "of": {"nucleus": "119Sn"}, "method": {"name": "r²SCAN", "program": "dft", "known_error": "In our tests its isomer shifts missed 27 measured ones by 0.12 mm/s on average, and its splittings were typically a quarter off, and too large for tin(II)."}, "notes": ["The parameters are for atoms at rest. Velocities are for the γ ray of 23.87 keV. The splitting has the sign of eQVzz, for the excited level's tabulated quadrupole moment Q of −132 mb (Stone, IAEA, INDC(NDS)-0833, 2021).", "The isomer shift is against CaSnO₃ or SnO₂, from the density at the nucleus by a straight line that is fitted to the measured shifts of 27 sites. How well it ranks similar crystals hasn't been tested.", "Spin–orbit coupling is left out, which can move the gradients at and beside Sn. In our tests it moved some heavy elements' by next to nothing, and Bi's in Bi₂Se₃ by over half."], "values": {"sites": {"Sn": {"isomer_shift_mm_per_s": 1.26, "quadrupole_splitting_mm_per_s": -0.14, "Vzz_1e21_V_per_m2": 1.58, "asymmetry": 0.63, "Vzz_axis": "along c"}}}, "structure": {"cell": {"a": 3.874, "b": 11.639, "c": 3.894}, "sites": [["Rh", "2a", 0, 0, 0], ["Rh", "4i", 0, 0.328, 0], ["Rh", "4j", 0, 0.1698, 0.5], ["Sn", "2c", 0.5, 0, 0.5]], "relaxed_in": "r²SCAN", "starting_structure": "a calculated one from the Alexandria database"}, "ground_state": {"method": "r²SCAN", "program": "dft", "energy_above_hull_meV_per_atom": 36, "magnetic_order": "none"}, "notes_on_the_results": {"notes": ["By Löwdin's projections, Sn's valence shell holds 1.28 s and 2.70 p electrons, of which the p orbital along the axis of Vzz holds 0.88 electrons, and the two across it 0.91 each on average. These counts move charge from anions to cations, so they compare only between sites with like neighbours, and to about 0.03 electron. In our tests an imbalance of under 0.2 electron followed the gradient poorly. In a few test crystals an s electron was worth about +3.6 mm/s of shift, and a p electron −0.4."]}, "run_times": {"this_property": ["r²SCAN single point with electric field gradients (6 atoms, 4,500 k-points): 18 s on 16 vCPUs (AMD EPYC).", "r²SCAN single point with electric field gradients (6 atoms, 2,112 k-points): 22 s on 4 vCPUs (AMD EPYC).", "r²SCAN single point (6 atoms, 972 k-points): 17 s on 4 vCPUs (AMD EPYC).", "Together these used 7.4 vCPU-minutes."]}}